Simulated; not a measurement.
{"formula": "Cs2MgNp2Se6", "space_group": "C2/m", "property": "Mössbauer parameters", "of": {"nucleus": "237Np"}, "method": {"name": "r²SCAN+rVV10", "program": "dft", "known_error": "In our tests its isomer shifts missed 6 measured ones by 6 mm/s on average, of a range of 92."}, "notes": ["The parameters are for atoms at rest. They are calculated with harder PAW data than usual. Velocities are for the γ ray of 59.54 keV. The coupling is eQVzz, for the ground level's tabulated quadrupole moment Q of +3886 mb (Stone, IAEA, INDC(NDS)-0833, 2021).", "The isomer shift is against NpAl₂, from the density at the nucleus by a straight line that is fitted to the measured shifts of 6 sites. So few sites, of which only one is in a metal, make the known error itself unsure. The one of Np(VI) was missed by 16 mm/s when it was left out of the fit. We haven't compared this nucleus's calculated couplings with measured ones.", "Spin–orbit coupling is left out, which can move the gradients at and beside Np. In our tests it moved some heavy elements' by next to nothing, and Bi's in Bi₂Se₃ by over half.", "The gradients are those of the magnetic state, whose order, uneven filling of the orbitals or slight distortion can give a site a gradient or an asymmetry that the structure's symmetry forbids.", "The remaining notes are on the crystal's structure and ground state.", "A partly filled 5f shell has several states in r²SCAN, and a calculation can end in one that is up to 0.1 eV per atom above the lowest, with another gap and another ranking of the magnetic orders.", "The ground state's moments on neptunium are the spins alone, without the orbital moments that spin–orbit coupling brings. The real moments on neptunium, and their order, may be quite different, or they may vanish.", "r²SCAN puts the filled 5f levels of neptunium too high and the empty ones too low, so the real gap may be much wider than r²SCAN's.", "r²SCAN+rVV10 can choose the wrong magnetic order, or give one to a crystal that really has none."], "structure": {"cell": {"a": 7.129, "b": 12.297, "c": 8.79, "beta": 105.46}, "sites": [["Cs", "4g", 0, 0.1657, 0], ["Mg", "2c", 0, 0, 0.5], ["Np", "4h", 0, 0.3332, 0.5], ["Se", "4i", 0.2717, 0, 0.3194], ["Se", "8j", 0.226, 0.1653, 0.6813]], "relaxed_in": "r²SCAN+rVV10", "starting_structure": "a calculated one from the Alexandria database"}, "values": {"sites": {"Np": {"isomer_shift_mm_per_s": 0, "quadrupole_coupling_mm_per_s": null}}}, "ground_state": {"method": "r²SCAN+rVV10", "program": "dft", "energy_above_hull_meV_per_atom": 24, "magnetic_order": "antiferromagnetic"}, "notes_on_the_results": {"notes": ["At Np the calculation gives a quadrupole coupling eQVzz of +30.19 mm/s, from Vzz = +15.4 at 55° to its shortest bond (to Se) and η = 0.19, with Vzz in 10²¹ V/m².", "No quadrupole coupling is given as a value, since the f shell may be partly filled, and this calculation can't be relied on for which of its orbitals are filled.", "No hyperfine field is given, since at Np it usually comes mostly from the 5f electrons' orbital moment, which needs spin–orbit coupling."]}, "run_times": {"this_property": ["r²SCAN+rVV10 single point with electric field gradients, with its SCF unconverged (22 atoms, 140 k-points, spin-polarised, 800 eV cutoff): 23 min on 32 vCPUs (Intel Xeon).", "r²SCAN+rVV10 single point with electric field gradients (22 atoms, 140 k-points, spin-polarised, 800 eV cutoff): 29 min on 32 vCPUs (Intel Xeon).", "Together these used 28 vCPU-hours."]}}